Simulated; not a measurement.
{"formula": "Ca2LaCu2Al7", "space_group": "R-3m", "property": "electric field gradients and quadrupole couplings", "method": {"name": "r²SCAN", "program": "dft", "known_error": "In our tests on 74 crystals, 83 quadrupole couplings of various elements lay typically 10% from the measured ones, and within 25% four times in five, though small ones can be far off."}, "notes": ["The gradients are for atoms at rest. Vzz is the tensor's principal value of largest size. A coupling is the size of eQVzz/h, for the isotope's tabulated quadrupole moment Q (Stone, IAEA, INDC(NDS)-0833, 2021). A site's number counts its element's sites in the structure's order.", "At Ca, La, Al1 and Al2, a coarser mesh of k-points may change the gradient by up to a quarter, or by 0.04 × 10²¹ V/m² where it is small."], "structure": {"cell": {"a": 5.576, "c": 25.867}, "sites": [["Ca", "6c", 0, 0, 0.1428], ["La", "3a", 0, 0, 0], ["Cu", "6c", 0, 0, 0.3353], ["Al", "3b", 0, 0, 0.5], ["Al", "18h", 0.1645, 0.8355, 0.2557]], "relaxed_in": "r²SCAN", "starting_structure": "a calculated one from the Open Quantum Materials Database"}, "values": {"sites": {"Ca": {"Vzz_1e21_V_per_m2": -0.39, "asymmetry": 0.0, "isotope": "43Ca", "quadrupole_coupling_size_MHz": 0.385, "highest_NQR_line_MHz": 0.082}, "La": {"Vzz_1e21_V_per_m2": 9.02, "asymmetry": 0.0, "isotope": "139La", "quadrupole_coupling_size_MHz": 44.9, "highest_NQR_line_MHz": 9.62}, "Cu": {"Vzz_1e21_V_per_m2": -1.01, "asymmetry": 0.0, "Vzz_axis": "along c", "isotope": "63Cu", "quadrupole_coupling_size_MHz": 5.38, "highest_NQR_line_MHz": 2.69}, "Al1": {"Vzz_1e21_V_per_m2": 0.35, "asymmetry": 0.0, "isotope": "27Al", "quadrupole_coupling_size_MHz": 1.24, "highest_NQR_line_MHz": 0.371}, "Al2": {"Vzz_1e21_V_per_m2": 0.84, "asymmetry": 0.49, "isotope": "27Al", "quadrupole_coupling_size_MHz": 2.99, "highest_NQR_line_MHz": 0.86}}}, "ground_state": {"method": "r²SCAN", "program": "dft", "energy_above_hull_meV_per_atom": 7, "magnetic_order": "none"}, "notes_on_the_results": {"notes": ["By Löwdin's projections, Cu's d orbitals hold 9.71 electrons, and dxy + dx²−y² − (dxz + dyz)/2 − dz² is +0.05, with z along the axis of Vzz. These counts move charge from anions to cations, so they compare only between sites with like neighbours, and to about 0.03 electron. A positive imbalance makes Vzz more positive, but uneven p orbitals, which aren't counted, often outweigh it."]}, "run_times": {"this_property": ["r²SCAN single point with electric field gradients (12 atoms, 864 k-points): 11 s on 16 vCPUs (AMD EPYC).", "r²SCAN single point with electric field gradients (12 atoms, 392 k-points): 18 s on 4 vCPUs (AMD EPYC).", "r²SCAN single point (12 atoms, 392 k-points): 25 s on 4 vCPUs (AMD EPYC).", "Together these used 5.8 vCPU-minutes."]}}